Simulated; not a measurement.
{"formula": "Sc2MgNb", "space_group": "Cmmm", "property": "plasma frequency and Fermi velocity", "method": {"name": "r²SCAN", "program": "The DFT code and BoltzTraP2 26.3.1", "known_error": "In our tests on 28 metals, its plasma frequencies missed the measured ones by 13% in the median and were mostly too high, most of all in the magnets Fe and FeSn, at 1.7 and 2.6 times the measured."}, "notes": ["BoltzTraP2 interpolated the bands from 2740 irreducible k-points. The sums over the Fermi surface are at 300 K, without spin–orbit coupling. The plasma frequency is Drude's, unscreened. All electrons are taken to have one mean free path λ, which isn't calculated. Correlations that make electrons heavier are left out."], "structure": {"cell": {"a": 3.97, "b": 4.577, "c": 9.665}, "sites": [["Sc", "4k", 0, 0, 0.2703], ["Mg", "2b", 0.5, 0, 0], ["Nb", "2c", 0.5, 0, 0.5]], "relaxed_in": "r²SCAN", "starting_structure": "a calculated one from the Alexandria database"}, "values": {"plasma_frequency_eV": 3.8, "rms_fermi_velocity_1e5_m_per_s": 3.55, "resistivity_times_mean_free_path_1e-16_ohm_m2": 13.1, "lowest_plasma_frequency_eV": 3.24, "highest_plasma_frequency_eV": 4.08, "resistivity_times_mean_free_path_along_best_axis_1e-16_ohm_m2": 11.5, "resistivity_times_mean_free_path_along_worst_axis_1e-16_ohm_m2": 16.7}, "ground_state": {"method": "r²SCAN", "program": "dft", "energy_above_hull_meV_per_atom": 75, "magnetic_order": "none"}, "notes_on_the_results": {"notes": ["The plasma frequency is 4.08 eV along b, 4.03 along a and 3.24 along c, with a root mean square of 3.80. On their own k-mesh, these sums have 0.96 states per eV and atom at the Fermi level.", "The resistivity times λ is 11.5 × 10⁻¹⁶ Ω m² along b, 12.2 along a and 16.7 along c, with a harmonic mean of 13.1."]}, "run_times": {"this_property": ["r²SCAN single point with band energies, 5 runs (4 atoms, 484 k-points): from 12 s (bands at 170 k-points) to 15 s (bands at 320 k-points) on 4 vCPUs (AMD EPYC), summing to 68 s.", "r²SCAN single point with band energies, 2 runs (4 atoms, 484 k-points): 9 s (bands at 964 k-points) and 17 s (bands at 2,740 k-points) on 16 vCPUs (AMD EPYC).", "BoltzTraP2, band interpolation and Boltzmann transport, 4 runs (4 atoms, 5 bands): from 5 s (170 irreducible k-points) to 61 s (2,740 irreducible k-points) on 4 vCPUs (AMD EPYC), summing to 82 s.", "Together these used 17 vCPU-minutes."]}}